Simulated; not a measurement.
{"formula": "WSe2", "space_group": "P6_3/mmc", "property": "point defect", "of": {"defect": "interstitial Ni"}, "method": {"name": "HSE06 supercell at one k-point, with the atoms relaxed from where r²SCAN+rVV10 left them after a search in PBEsol, and corrected for its size, with r²SCAN+rVV10's changes of energy in a larger supercell of 114 atoms", "program": "VASP 6.6.1, with our DFT code for the band gap and the permittivities, our DFT code for the step to the valence-band top and the gap's change on relaxing, and pydefect 0.10.1 for the correction", "known_error": "Twelve levels of V to Ni in five semiconductors, none an oxide or halide, lay 0.2 eV too near the valence band on average and up to 0.75; those tests had no larger supercell and no relaxation in the hybrid. This method failed a later check on impurities of many sorts, though it would have passed without the cases in Ge. It missed 11 of 52 measured levels, and we allowed at most a fifth. With each missed one put at a band edge, it was off by 17% of the gap on average, and a guess of mid-gap by 24%. That leaves out 54 more, which it hadn't settled or hadn't been run for. Of the 33 in hosts other than Ge it missed 2, and was off by 9%, against that guess's 24%. Any check of this hybrid's levels against measurement, here or in the notes, used r²SCAN's step from the supercell's highest filled level to the valence-band top. None was repeated with the hybrid's own step, which is used here. That step is calculated in our DFT code, and is taken to be the same in VASP."}, "notes": ["Charges from +4 to 0 were calculated, in a supercell of 54 atoms whose images lie 9.9 Å apart. There, at one mean-value k-point, away from Γ, VASP relaxed 24 defect structures with PBEsol, and then, with r²SCAN+rVV10, the best at each charge that the defect held. A relaxation stops, often at its first step in the second functional, once it is predicted to gain under 4 meV more in the first or 8 meV in the second, and that gain is counted. One that runs out of steps may have up to 50 meV left. The size correction (after Kumagai and Oba) uses a static permittivity of 6.4 to 14.6 by axis.", "Only its likeliest places were calculated, so a lower one may have been missed. Only the nearest neighbours are listed, so longer bonds may be left out.", "The remaining notes are on the crystal's structure and ground state.", "The gap in r²SCAN+rVV10 is typically 20 to 30% too narrow, by our tests."], "caution": "Some of these results are doubtful; see the notes after them.", "values": {"host_band_gap_eV": 1.52, "stable_charges": [1, 0], "further_charges_may_be_stable": true, "transition_levels": [{"charges": "+1/0", "above_valence_band_eV": 0.52, "below_conduction_band_eV": 1.0}], "capture_of_a_carrier": {"charge_before": 1, "captures": "electron", "zero_phonon_line_eV": 1.0, "relaxation_energy_eV": 0.16, "mean_phonon_energy_meV": 25, "huang_rhys_factor": null, "classical_barrier_to_nonradiative_capture_eV": null, "emission_peak_if_radiative_eV": 0.84, "emission_width_at_300_K_eV": 0.22}}, "structure": {"cell": {"a": 3.3, "c": 13.149}, "sites": [["W", "2c", "1/3", "2/3", 0.25], ["Se", "4f", "1/3", "2/3", 0.6233]], "relaxed_in": "r²SCAN+rVV10", "starting_structure": "a measured one from the Crystallography Open Database"}, "ground_state": {"method": "r²SCAN+rVV10", "program": "our DFT code", "energy_above_hull_meV_per_atom": 0, "magnetic_order": "none"}, "notes_on_the_results": {"notes": ["VASP then relaxed the perfect cell and three of the defect's structures in HSE06, on the same lattice but without dispersion forces. The perfect cell's atoms moved by up to 0.02 Å, which gained 0.13 eV, and the defect's structures were given the same moves beforehand. The valence-band top is the perfect cell's highest level, moved by HSE06's own step from its k-point to the true top. The gap of 1.52 eV is HSE06's by our DFT code on r²SCAN's structure, plus the 0.02 eV by which relaxing widened it in the crystal's own cell. These values leave out spin–orbit coupling, which narrows the ground state's gap by 0.08 eV. The step from the perfect cell's highest filled level to the valence-band top is 0.29 eV, by two HSE06 runs in our DFT code: the relaxed perfect supercell at its one k-point, and the crystal's own cell on a k-mesh, with its atoms given that part of the supercell's moves which keeps the crystal's symmetry. Having only one k-point shifts that level, usually downwards through the exact exchange, and counting the step from it cancels that error.", "With r²SCAN+rVV10, VASP also relaxed the states that are stable or nearly so in a larger supercell, of 114 atoms whose images lie 14.4 Å apart, and corrected them likewise. That changed their energies by +0.04 eV at +1 and −0.02 eV at 0. HSE06 wasn't run in that cell, and its energies at those charges are given the same changes.", "As the Fermi level rises through the gap, the defect's charge goes from +1 to 0. (+1/0) lies 0.52 eV above the valence-band top and 1.00 eV below the conduction-band bottom. No negative state was found to be stable in the gap.", "Counting from the valence-band top, the study from r²SCAN+rVV10's energies, in HSE06's gap of 1.50 eV on r²SCAN's structure, has (+1/0) at 0.16 eV.", "At a charge of +1, with one unpaired electron and 67% of the atoms' spin on one Ni, it has 4 Se at 2.28 to 2.32 Å. At a charge of 0, it has 4 Se at 2.26 Å and 1 W at 2.65 Å.", "The defect's own relaxation in HSE06 gained 0.01 eV at +2, 0.08 eV at +1 and 0.00 eV at 0.", "At a charge of +1 the defect can capture an electron from the conduction-band bottom, which frees 1.00 eV. The atoms then move, by 2.6 amu^½ Å in mass-weighted distance, and give 0.16 eV to phonons, so the emission peaks at 0.84 eV. By the forces that set off that motion, the phonons' mean energy is 25 meV. That makes the band 0.15 eV wide at half its height in the cold, and 0.22 eV at 300 K. The classical barrier to capture and the Huang–Rhys factor are too sensitive to the small forces that were left on the initial structure to be given. Any error in HSE06's gap passes into these energies. Stiff modes rule the phonons' mean energy, so a Huang–Rhys factor made from it would be a lower bound. This isn't the light of a transition within Ni's own d or f shells, which wasn't calculated. In our one test, HSE06 put the emission of C in GaN 0.6 eV too low.", "Where Ni has a partly filled d or f shell, its levels are less sure, since its starting structures and spins come from semilocal functionals, and a hybrid too can misplace such a shell. No run was made at a negative charge, since the search stops where PBEsol shows no level of the defect's own for more electrons, so such a state isn't ruled out.", "The functionals r²SCAN+rVV10 and HSE06 agree that this defect can turn positive (a donor level), and that it is stable at a charge of +1 and 0. A level counts here however deep it is, and needn't dope the crystal. Further charges may be stable in each. The one level that can be compared is (+1/0): r²SCAN+rVV10 and HSE06 put it 11% and 34% of the way up their gaps, and differ by 23% of the gap. These results aren't independent: the hybrid starts from r²SCAN+rVV10's structures and spins and tries no other charge, and r²SCAN+rVV10 takes HSE06's band edges. The defect wasn't calculated in DD-RSH-CAM.", "At least one of VASP's SCFs in the hybrid diverged. Our script discards such an SCF and tries again, with gentler mixing or else by direct minimisation (ALGO = All), which the inputs here may not show. A retry can fail too, or end in an electronic state that isn't the lowest."]}, "run_times": {"this_property": ["Our DFT code, r²SCAN single point, 2 runs (6 atoms): 4 s (363 k-points) and 6 s (98 k-points) on 4 vCPUs.", "Our DFT code, r²SCAN single point with band energies, 3 runs (6 atoms): from 4 s (98 k-points, bands at 27 k-points) to 15 s (243 k-points, bands at 4 k-points) on 4 vCPUs, summing to 28 s.", "Our DFT code, HSE06 single point with band energies (6 atoms, 128 k-points, bands at 3 k-points): 21 s on 16 vCPUs (AMD EPYC).", "Our DFT code, r²SCAN DFPT Γ-point phonons, permittivity and Born charges with their ground state (6 atoms, 128 k-points, further k-points of its own for the field's response): 44 s on 4 vCPUs (AMD EPYC 9R45).", "pydefect, finite-size charge corrections, 26 runs: 2 to 3 s each on 4 vCPUs (AMD EPYC), summing to 59 s.", "Our DFT code, HSE06 single point of the perfect supercell for the step to the valence-band top (54 atoms, 1 k-point): 39 s on 16 vCPUs (Intel Xeon).", "Our DFT code, HSE06 single point with band edges, on the relaxed atoms, for the step to the valence-band top (6 atoms, 162 k-points): 15 s on 16 vCPUs (Intel Xeon).", "Our DFT code, HSE06 single point with band edges for the step to the valence-band top (6 atoms, 162 k-points): 22 s on 16 vCPUs (Intel Xeon).", "Its runs, timed or not, include those on the perfect crystal, and the semilocal search for the defect's structures."]}}